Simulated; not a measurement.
{"film": "amorphous InGaZnO₄ of low density (5.53 g/cm³)", "defect": "an oxygen vacancy", "method": "Plane-wave PAW DFT in VASP 6.6.1, with the potentials In_d, Ga_d_GW, Zn, O and H, at 450 eV, in a periodic amorphous cell of about 72 metal atoms, made self-consistent at the one k-point (¼, ¼, ¼). Each run begins with a rough one in PBEsol, which in a charged cell gives a BRMIX warning, as it starts from neutral atoms. Every run is a single point at a structure that r²SCAN relaxed in our DFT code, in a cell that a learned potential had quenched. A defect's structure is a minimum from a search about one site. It needn't be the lowest there, nor its charge the stable one. The cell has one defect for about 100 O, and a uniform background cancels any charge. Its O are matched to the perfect film's by the least movement, which also names any vacant site, and a distance from the defect is from the nearest of that site and its H. r²SCAN and LAK are meta-GGAs, and HSE06 is a screened hybrid. A shift is a core electron's binding energy, as XPS sees it, less its element's mean in the perfect cell. An initial-state shift has no hole, and is that of the depth of r²SCAN's 1s level, for the metals too. A shift with the hole comes from the cost in total energy of taking an electron from one atom's O 1s, In 3d, Ga 2p or Zn 2p shell and out of the cell, while the valence electrons relax, without spin, and the atoms and the other core electrons are held. That cost less the 1s level's depth is set against its mean over eight O, or two atoms of that metal, drawn at random from the perfect cell, and the difference is added to the initial-state shift. A defect's cell is aligned with the perfect one on the levels of the half of the atoms that lie furthest from the defect. The atoms described are any hydroxyl's O, the nearest metal to any H on metal and, where electrons are trapped, the nearby metal or pair of metals whose spheres gain most s electrons in r²SCAN. Beside an H, those must also match the metals that hold the electrons in our DFT code. If that leaves no O or no metal, the most changed one is added, which is that within 4 Å whose 1s level the defect moves most, up or down. In, Ga and Zn count as bonded to O within 2.65, 2.35 and 2.5 Å, and to H within 2.45, 2.2 and 2.25, and H to O within 1.3.", "film's_making": "The film is modelled by 8 cubic, periodic and stoichiometric cells of 168 atoms, with no surface and no hydrogen of their own. A learned potential cooled each from a melt, at 10 K/ps from 1,900 to 700 K, in a swollen box that it then released, which left it less dense, with wider voids. r²SCAN relaxed the cells to zero pressure, though a cube keeps a shear stress of about 1 GPa, and aged them: it put a vacancy (neutral, and +2) or a proton at each O, or a hydride beside each metal atom, relaxed, undid that and relaxed again, and kept any form that was over 0.04 eV lower with no O–O or metal–metal bond. A wider search can still find lower ones. A sputtered or ALD film isn't made so, and its structure may differ.", "known_errors": "An initial-state shift can have the wrong sign beside a defect: in our first 450 or so defects, r²SCAN's hole added 0.4 to 1.0 eV at a hydroxyl, and took 0.3 to 1.0 eV from a metal with trapped electrons, 0.2 ± 0.1 from a hydride's metal and 0.1 ± 0.2 from an O beside a vacancy. Beside a charged defect that was alone, with no free carriers, the shifts would be roughly 0.2 eV higher for each positive charge and lower for each negative one, which can be 100% of them, and that isn't added. The few drawn atoms leave the zero of the shifts with a hole unsure by about 0.04 eV, or 8% of a shift of 0.5 eV. In five defects' cells, a cutoff of 600 eV or four k-points moved r²SCAN's shifts by at most 0.01 eV, or 2% of their mean size. Between gases, such shifts were within about 5% of those of PySCF with all electrons, though each metal had only two or three gases. No larger cell was tried, and no second code has repeated a film.", "lab_check": "Against hydroxyls' measured O 1s shifts in eight crystalline hydroxides and oxyhydroxides, r²SCAN's were 14% (0.16 eV) off on average, mostly too small, which passes our bar of 25%. LAK's and HSE06's were 12% off. In amorphous InGaZnO₄, ZnGa₂O₄ and ZnAl₂O₄, seven separations of O 1s from a metal's line, less the same in that metal's own oxide, were 92% (0.23 eV) off in r²SCAN, which misses that bar, though the sources themselves scatter by 0.1 to 0.3 eV. The shifts of metal–metal bonds in GaSe and InSe had the right sign and were 33% too small, but are too few for a test. No shift at a vacancy or a hydride was checked.", "series": "XPS shifts: oxygen vacancies in amorphous InGaZnO₄ of low density (5.53 g/cm³)", "cell": {"name": "cell 8, site 88", "atoms_with_no_defect": "In24 Ga24 Zn24 O96", "side_Å": 13.19, "film's_density_g/cm³": 5.53}, "charge": "0", "metals_about_the_vacant_site_in_the_perfect_film": "InGa2", "atoms_within_4_Å_of_the_defect_or_described_below,_by_their_numbers_in_this_cell,_xyz_in_Å": "the vacant site: 0.00 0.00 0.00; Ga 33: -1.35 0.56 0.48; In 9: 1.19 1.06 0.62; O 88: 2.22 -0.66 -0.82; Ga 38: 0.88 -1.73 -1.58; O 129: -0.34 -0.74 -2.52; O 79: -1.86 -0.74 1.79; O 140: -2.64 0.39 -0.79; O 77: 1.37 0.13 2.55; O 155: 1.75 2.16 -1.19; O 104: -1.43 2.23 1.50; O 154: 0.83 -3.08 -0.37; Zn 62: -2.25 -0.60 -2.37; In 10: -0.43 -0.70 3.27; O 86: -1.22 3.11 -1.36; In 17: 2.82 0.78 -2.35; O 105: 2.20 2.89 1.30; Ga 47: 0.47 3.31 -1.96", "about_this_form": ["In r²SCAN this form's highest filled level lies 0.3 to 0.7 eV under the conduction edge. "], "atoms": [{"line": "O 1s of atom 104", "is": "the most changed O within 4 Å", "neighbours_(and_how_many_O_each_metal_has)": "Ga at 1.82 Å (4 O), Zn at 1.95 Å (4 O), Ga at 1.96 Å (3 O)", "from_the_defect_Å": 3.04, "in_the_perfect_film": "Ga at 1.90 Å (4 O), Ga at 1.97 Å (4 O), Zn at 2.09 Å (4 O), In at 2.36 Å (5 O)", "moved_from_there_Å": 0.31, "initial-state_shift_in_r²SCAN_eV": -0.05, "of_which_the_change_from_the_perfect_film_eV": -1.2, "shift_with_the_hole_eV": {"r²SCAN": -0.14, "LAK": -0.16, "HSE06": -0.19}}, {"line": "In 3d of atom 9", "is": "a metal with a share of the trapped electrons", "neighbours": "O at 2.14, 2.20, 2.20 and 2.47 Å; nearest metal Ga at 2.60 Å", "from_the_defect_Å": 1.71, "in_the_perfect_film": "O at 2.06, 2.07, 2.10, 2.14 and 2.36 Å; nearest metal Ga at 3.03 Å", "moved_from_there_Å": 0.58, "s_electrons_gained_in_r²SCAN": 0.11, "initial-state_shift_in_r²SCAN_eV": 0.23, "of_which_the_change_from_the_perfect_film_eV": -0.16, "shift_with_the_hole_eV": {"r²SCAN": -0.28, "LAK": -0.3, "HSE06": -0.33}}, {"line": "Ga 2p of atom 33", "is": "a metal with a share of the trapped electrons", "neighbours": "O at 1.81, 1.91 and 1.96 Å; nearest metal In at 2.60 Å", "from_the_defect_Å": 1.54, "in_the_perfect_film": "O at 1.78, 1.82, 1.84 and 1.97 Å; nearest metal In at 3.03 Å", "moved_from_there_Å": 0.39, "s_electrons_gained_in_r²SCAN": 0.09, "initial-state_shift_in_r²SCAN_eV": -0.26, "of_which_the_change_from_the_perfect_film_eV": -0.35, "shift_with_the_hole_eV": {"r²SCAN": -0.86, "LAK": -0.9, "HSE06": -0.94}}], "other_atoms_within_4_Å": {"columns": "the atom (and its neighbours), its distance from the defect in Å, its initial-state shift in r²SCAN, and the change in that from the perfect film, in eV", "rows": ["O 88 (In3Ga, was In2Ga) 2.46 0.38 0.62", "Ga 38 (4 O) 2.50 0.12 0.49", "O 129 (InGaZn) 2.65 0.00 0.14", "O 79 (In2Ga) 2.69 0.06 -0.33", "O 140 (GaZn2) 2.78 -0.53 -0.43", "O 77 (In2Zn2, was In2Zn) 2.89 -0.24 -0.17", "O 155 (In2Ga2) 3.02 0.12 -0.21", "O 154 (Ga2Zn) 3.21 0.30 0.15", "Zn 62 (4 O) 3.32 -0.19 -0.15", "In 10 (5 O) 3.38 0.13 -0.27", "O 86 (GaZn2) 3.61 -0.41 -0.23", "In 17 (5 O) 3.75 -0.13 0.16", "O 105 (InGaZn) 3.86 -0.45 -0.36", "Ga 47 (4 O) 3.88 -0.38 -0.13"]}, "initial-state_shifts_in_r²SCAN_of_the_cell's_95_O": {"mean_change_from_the_perfect_film_of_the_10_within_4_Å_eV": -0.2, "greatest_eV": {"here": 0.85, "at_the_same_sites_in_the_perfect_film": 1.15}, "number_over_+0.8_eV": {"here": 1, "at_the_same_sites_in_the_perfect_film": 2}}, "mean_seconds_for_one_hole_on_16_vCPUs,_with_the_last_two_starting_from_r²SCAN's_orbitals": {"the start in PBEsol": 248, "r²SCAN": 435, "LAK": 539, "HSE06": 2507}, "run_times": ["r²SCAN ground state, with core levels and field gradients, in VASP, 2 runs (167 to 168 atoms): 422 to 925 s each on 16 vCPUs (AMD EPYC).", "single points with a core hole in r²SCAN, then LAK, then HSE06, in VASP, 3 runs (167 atoms): 3,306 to 4,244 s each on 16 vCPUs (AMD EPYC, Intel Xeon).", "LAK ground state, with core levels and field gradients, in VASP (167 atoms): 709 s on 16 vCPUs (Intel Xeon).", "HSE06 ground state, with core levels and field gradients, in VASP (167 atoms): 2,568 s on 16 vCPUs (AMD EPYC)."]}